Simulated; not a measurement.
{"formula": "Nd4InSbS9", "space_group": "P4_32_12", "property": "the band gap in LAK, TASK, mTASK or HLE17, semilocal stand-ins for a hybrid", "method": {"name": "a meta-GGA made for gaps, starting from the crystal as relaxed in r²SCAN", "program": "VASP 6.6.1", "settings": {"functional": "TASK"}, "run_in": "TASK", "in_general": "Each meta-GGA is self-consistent on the ground state's structure and magnetic order, without spin–orbit coupling. Against measured gaps, our mean signed errors for s–p semiconductors and for insulators over 4.5 eV were: TASK +0.1 and −0.5 eV, mTASK +0.4 and +0.5, LAK −0.2 and −2.4, HLE17 −0.3 and −1.7, and r²SCAN −0.6 and −2.5. All were low for oxides with empty d shells, and TASK averaged −0.7 in oxides and fluorides. VASP gives the levels, and our own scripts find the band edges. Any check in GPAW calls Libxc through a wrapper of our own for LAK and HLE17, and makes some of its PAW files afresh.", "caveats": ["Our PAW files hold the 4f electrons of Nd in the core, as those of a trivalent ion, so its 4f moments and levels are left out unless a method treats that shell by name."]}, "values": {"band_gap_in_TASK_in_eV": 3.26, "excess_of_the_least_direct_gap_over_the_band_gap_in_TASK_in_eV": 0}, "structure": {"cell": {"a": 10.209, "c": 28.038}, "sites": [["Nd", "8b", -0.0006, 0.2346, 0.3007], ["Nd", "8b", 0.0099, 0.3482, 0.4476], ["Nd", "8b", 0.057, 0.7262, 0.5934], ["Nd", "8b", 0.0599, 0.2748, 0.5892], ["In", "8b", 0.0118, 0.7951, 0.4537], ["Sb", "8b", 0.0093, 0.1368, 0.8065], ["S", "4a", 0.1949, 0.1949, 0], ["S", "4a", 0.8189, 0.8189, 0], ["S", "8b", -0.0017, 0.4968, 0.7821], ["S", "8b", 0.0048, 0.6013, 0.4016], ["S", "8b", 0.0042, 0.9854, 0.398], ["S", "8b", 0.0133, 0.1729, 0.7119], ["S", "8b", 0.0213, 0.812, 0.7], ["S", "8b", 0.1755, 0.7015, 0.8737], ["S", "8b", 0.1881, 0.2984, 0.3721], ["S", "8b", 0.1974, 0.7987, 0.9928]], "relaxed_in": "r²SCAN", "starting_structure": "a measured one from the Crystallography Open Database"}, "notes_on_the_results": {"notes": ["Band gap in TASK, by VASP, on the structure that r²SCAN gave: 3.26 eV, direct, at Γ.", "Band gap in r²SCAN itself, by our DFT code in the ground state: 2.59 eV, direct, at Γ."]}, "run_times": {"this_calculation": ["VASP, TASK ground state and band-edge search (120 atoms, 9 k-points): 16 h on 60 vCPUs (AMD EPYC)."]}}